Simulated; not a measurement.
{"formula": "Er2CrS4", "space_group": "Pca2_1", "property": "Bader charges", "method": {"name": "r²SCAN, with Bader's analysis of the density", "program": "our DFT code", "known_error": "In our tests on ten compounds of lanthanides with 4f in the core, our DFT code's charge on the lanthanide was 0.03 to 0.08 e higher than VASP's, and no other element's differed by more."}, "notes": ["Sites are numbered by element in the order of the structure's list, and are given only where an element's atoms differ by 0.05 e or more.", "A Bader charge is not an oxidation state: in a salt it's usually smaller, and in an alloy it also counts how the atoms share the space.", "Our own script averages the atoms' charges, and gives any maximum of the density on a bond between two like atoms of a non-metal or metalloid to those atoms.", "The remaining notes are on the crystal's structure and ground state.", "Er is calculated as trivalent, with its 4f electrons held in the core, so their moment and levels are left out. Its PAW file is pslibrary's, regenerated with an added f projector that was set by agreement with VASP.", "r²SCAN can choose the wrong magnetic order, or give one to a crystal that really has none.", "r²SCAN puts the magnetic metals Cr, Fe and Co too low in energy beside many of their compounds, so this crystal's energy above the hull may be too high."], "caution": "The crystal's structure or ground state is in some doubt; see the notes after the results.", "structure": {"cell": {"a": 12.497, "b": 7.452, "c": 12.477}, "sites": [["Er", "4a", 0.1076, 0.1132, 0], ["Er", "4a", 0.1286, 0.6146, 0.3608], ["Er", "4a", 0.1343, 0.8649, 0.6963], ["Er", "4a", 0.135, 0.3649, 0.693], ["Cr", "4a", 0.11, 0.6149, 0.9932], ["Cr", "4a", 0.1272, 0.1166, 0.3637], ["S", "4a", 0.0087, 0.1166, 0.8081], ["S", "4a", 0.0287, 0.6151, 0.5551], ["S", "4a", 0.0266, 0.6173, 0.8171], ["S", "4a", 0.0513, 0.1168, 0.5476], ["S", "4a", 0.2095, 0.1138, 0.1873], ["S", "4a", 0.2116, 0.6157, 0.1638], ["S", "4a", 0.2253, 0.8543, 0.9146], ["S", "4a", 0.2386, 0.3508, 0.9081]], "relaxed_in": "r²SCAN", "starting_structure": "a measured one from the Crystallography Open Database"}, "values": {"mean_charges_e": {"Er": 1.98, "Cr": 1.22, "S": -1.29}, "charges_of_unlike_sites_e": {"S1": -1.33, "S2": -1.33, "S3": -1.28, "S4": -1.3, "S5": -1.27, "S6": -1.29, "S7": -1.28, "S8": -1.29}, "mean_basin_volumes_Å3": {"Er": 14.7, "Cr": 11.9, "S": 26.0}}, "ground_state": {"method": "r²SCAN", "program": "our DFT code", "energy_above_hull_meV_per_atom": 24, "magnetic_order_without_4f_moments": "antiferromagnetic"}, "notes_on_the_results": {"notes": ["The remaining notes are on the crystal's structure and ground state.", "Calculated moments can open a gap as narrow as this crystal's in one that is really a metal, as r²SCAN's do in TaSe₂, though a real gap may also be wider."]}, "run_times": {"this_property": ["Our DFT code, r²SCAN single point with Bader charges (56 atoms, 45 k-points, spin-polarised): 6.3 min on 16 vCPUs (AMD EPYC)."]}}